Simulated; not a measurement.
{"formula": "KZnSnTe3", "space_group": "P2_1/m", "property": "Mössbauer parameters", "of": {"nucleus": "119Sn"}, "method": {"name": "r²SCAN+rVV10", "program": "dft", "known_error": "In our tests its isomer shifts missed 27 measured ones by 0.12 mm/s on average, and its splittings were typically a quarter off, and too large for tin(II)."}, "notes": ["The parameters are for atoms at rest. Velocities are for the γ ray of 23.87 keV. The splitting has the sign of eQVzz, for the excited level's tabulated quadrupole moment Q of −132 mb (Stone, IAEA, INDC(NDS)-0833, 2021).", "The isomer shift is against CaSnO₃ or SnO₂, from the density at the nucleus by a straight line that is fitted to the measured shifts of 27 sites. How well it ranks similar crystals hasn't been tested.", "Spin–orbit coupling is left out, which can move the gradients at and beside Sn and Te. In our tests it moved some heavy elements' by next to nothing, and Bi's in Bi₂Se₃ by over half."], "structure": {"cell": {"a": 9.765, "b": 4.216, "c": 10.155, "beta": 106.04}, "sites": [["K", "2e", 0.196, 0.25, 0.2461], ["Zn", "2e", 0.0771, 0.25, 0.6054], ["Sn", "2e", 0.6623, 0.25, 0.1231], ["Te", "2e", 0.1145, 0.25, 0.874], ["Te", "2e", 0.5396, 0.25, 0.8247], ["Te", "2e", 0.7941, 0.25, 0.4694]], "relaxed_in": "r²SCAN+rVV10", "starting_structure": "a calculated one from the Alexandria database"}, "values": {"sites": {"Sn": {"isomer_shift_mm_per_s": 2.79, "quadrupole_splitting_mm_per_s": -0.17, "Vzz_1e21_V_per_m2": 1.92, "asymmetry": 0.76, "Vzz_axis": "towards a neighbouring Te"}}}, "ground_state": {"method": "r²SCAN+rVV10", "program": "dft", "energy_above_hull_meV_per_atom": 69, "magnetic_order": "none"}, "notes_on_the_results": {"notes": ["By Löwdin's projections, Sn's valence shell holds 1.68 s and 2.08 p electrons, of which the p orbital along the axis of Vzz holds 0.68 electrons, and the two across it 0.70 each on average. These counts move charge from anions to cations, so they compare only between sites with like neighbours, and to about 0.03 electron. In our tests an imbalance of under 0.2 electron followed the gradient poorly. In a few test crystals an s electron was worth about +3.6 mm/s of shift, and a p electron −0.4."]}, "run_times": {"this_property": ["r²SCAN+rVV10 single point with electric field gradients, 2 runs (12 atoms): 15 s (240 k-points) and 16 s (480 k-points) on 16 vCPUs (AMD EPYC).", "r²SCAN+rVV10 single point (12 atoms, 240 k-points): 22 s on 16 vCPUs (AMD EPYC).", "Together these used 14 vCPU-minutes."]}}